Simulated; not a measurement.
{"formula": "CaLaCu2", "space_group": "P2_1/m", "property": "optical response and colour of a metal", "method": {"name": "r²SCAN", "program": "dft", "known_error": "In our tests on 21 metals, its reflectance near 633 nm missed the measured one by 4 percentage points in the median, but by 19 to 28 in copper, TiN and AuAl₂, and in an earlier test by 38 in VN."}, "notes": ["The spectrum is that of independent particles, without local fields or spin–orbit coupling. The free electrons' damping isn't calculated, but taken as 0.1 eV. The transitions between bands are smeared by 0.1 eV, and their lifetimes, which would smooth peaks and dips, are left out.", "A reflectance is a flat surface's at normal incidence, and the colour is that of its mirror reflection in daylight. They and ε are means over polarisations. The film is free-standing and has that mean ε, and the sunlight is AM1.5G. The sphere is far smaller than the wavelength, and a value for a range is a mean over photon energy.", "r²SCAN puts the filled d bands of Cu too high, so any transitions from them begin too low, in a true metal by some tenths of an eV. r²SCAN misplaces the f levels of La, so the transitions from or to them are unreliable.", "The lowest plasmon is taken as the first energy at which ε₁ rises through zero with an ε₂ under 2, or under 5 if that zero is sharp. The strongest peak of energy loss can lie far higher. Over 8 eV ε₁ often grazes zero, so the plasmon can be many eV wide, and another zero could have counted. Its energy hasn't been tested against measurement."], "caution": "The crystal's structure or ground state is in some doubt; see the notes after the results.", "structure": {"cell": {"a": 5.859, "b": 4.364, "c": 7.666, "beta": 93.96}, "sites": [["Ca", "2e", 0.1314, 0.25, 0.1803], ["La", "2e", 0.3612, 0.25, 0.6843], ["Cu", "2e", 0.6022, 0.25, 0.034], ["Cu", "2e", 0.8891, 0.25, 0.5251]], "relaxed_in": "r²SCAN", "starting_structure": "a guess, made by putting other elements into another crystal's structure, and relaxing or resizing it with learned potentials"}, "values": {"unscreened_plasma_energy_of_free_electrons_eV": 3.04, "least_unscreened_plasma_energy_over_polarisations_eV": 2.11, "polarisation_of_plasmon_and_onset": "in the direction in which the crystal conducts best", "lowest_plasmon_eV": 11.12, "interband_onset_eV": null, "reflectance_percent": {"450 nm": 46, "550 nm": 59, "633 nm": 62, "650 nm": 63}, "permittivity_at_633_nm": {"ε1": -8.1, "ε2": 13}, "interband_ε2": {"0.5 eV": 75, "0.75 eV": 47, "1 eV": 32, "1.25 eV": 29, "1.5 eV": 23, "2 eV": 12, "3 eV": 7.2, "5 eV": 4.4}, "plasmonic_quality_−ε1/ε2_at_633_nm": 0.64, "colour_CIELAB": {"L*": 81, "a*": -1, "b*": 11, "C*": 11}, "sunlight_absorbed_by_an_opaque_piece_percent": 38, "daylight_through_a_10_nm_film_percent": 38, "width_of_hyperbolic_range_eV": 0.0, "absorption_of_a_small_sphere_in_water_um2_per_um3": {"400 to 700 nm": 29, "700 to 1350 nm": 5.6}, "mean_interband_ε2_from_800_to_2500_nm": 38}, "ground_state": {"method": "r²SCAN", "program": "dft", "energy_above_hull_meV_per_atom": 4, "magnetic_order": "none"}, "notes_on_the_results": {"notes": ["The free electrons' plasma energy is 3.04 eV (3.9 along b, 2.9 at 39° from c and 2.1 at 43° from a). The plasmon is given for light polarised in the direction in which the crystal conducts best. That polarisation's ε₁ first rises through zero at 6.34 eV, but with an ε₂ of 2.9 that is too damped to count as a plasmon. With such a loss a zero counts only if its width is under a fifth of its energy, and this one's width is 6.03 eV. The lowest zero that is sharp, or has little loss, is the plasmon at 11.12 eV.", "Up to 8 eV, the mean ε₂ of the transitions between bands has a local peak of 3.4 at 6.8 eV. For light polarised in the direction in which the crystal conducts best, the ε₂ of the transitions between bands is already over 1 at 0.3 eV, the lowest energy that is looked at, so no onset is given. A clear window, in which it stays under 1 just above the plasmon, is looked for only where the plasmon lies under 5 eV.", "At 633 nm, by axis, ε is −11 + 10i along b, −9.0 + 16i at 41° from c and −4.3 + 12i at 37° from a. Depending on the polarisation, the reflectance runs from 54 to 70%, a contrast of 16 points.", "The absorption of a small sphere of it in water has no strong, clear peak between 0.5 and 5 eV, but rises to 98 μm² per μm³ by 5 eV. The sphere's plasmon needs ε₁ near −3.5 and a small ε₂.", "From 0.3 eV, the lowest energy that is looked at, to 1.33 eV, ε₁ is negative for one polarisation and positive for another, and that is the widest of several such stretches. But to count as hyperbolic it has to be larger in size than ε₂ in both, and no such range is 0.05 eV wide. Within that stretch it comes nearest at 1.08 eV, where ε is −15 + 23i at 39° from c and 8.0 + 35i at 43° from a.", "The remaining notes are on the crystal's structure and ground state.", "Learned potentials relaxed some other structures of this formula and put them higher, and DFT didn't calculate them, so one may still be lower."]}, "run_times": {"this_property": ["r²SCAN single point with independent-particle optics (8 atoms, 320 k-points, 160-point k-mesh for the optics, 150 bands, k·p interpolation between the k-points): 2.0 min on 4 vCPUs (AMD EPYC)."]}}